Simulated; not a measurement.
{"formula": "YPd2Sn2", "space_group": "P4/nmm", "property": "electric field gradients and quadrupole couplings", "method": {"name": "r²SCAN", "program": "our DFT code", "known_error": "In our tests on 74 crystals, 83 quadrupole couplings of various elements lay typically 10% from the measured ones, and within 25% four times in five, though small ones can be far off."}, "notes": ["The gradients are for atoms at rest. Vzz is the tensor's principal value of largest size. A coupling is the size of eQVzz/h, for the isotope's tabulated quadrupole moment Q (Stone, IAEA, INDC(NDS)-0833, 2021). A site's number counts its element's sites in the structure's order.", "Spin–orbit coupling is left out, which can move the gradients at and beside Sn. In our tests it moved some heavy elements' by next to nothing, and Bi's in Bi₂Se₃ by over half."], "caution": "Some of these results are doubtful; see the notes after them.", "values": {"sites": {"Y": {"Vzz_1e21_V_per_m2": 2.55, "asymmetry": 0.0}, "Pd1": {"Vzz_1e21_V_per_m2": 0.9, "asymmetry": 0.0, "Vzz_axis": "along c", "isotope": "105Pd", "quadrupole_coupling_size_MHz": 14.4, "highest_NQR_line_MHz": 4.31}, "Pd2": {"Vzz_1e21_V_per_m2": -1.17, "asymmetry": 0.0, "Vzz_axis": "along c (towards a neighbouring Sn)", "isotope": "105Pd", "quadrupole_coupling_size_MHz": 18.7, "highest_NQR_line_MHz": 5.61}, "Sn1": {"Vzz_1e21_V_per_m2": -10.3, "asymmetry": 0.0}, "Sn2": {"Vzz_1e21_V_per_m2": null}}}, "structure": {"origin_choice": 2, "cell": {"a": 4.42, "c": 11.043}, "sites": [["Y", "2c", 0.25, 0.25, 0.2385], ["Pd", "2a", 0.75, 0.25, 0], ["Pd", "2c", 0.25, 0.25, 0.6369], ["Sn", "2b", 0.75, 0.25, 0.5], ["Sn", "2c", 0.25, 0.25, 0.8689]], "relaxed_in": "r²SCAN", "starting_structure": "a calculated one from the Alexandria database"}, "ground_state": {"method": "r²SCAN", "program": "our DFT code", "energy_above_hull_meV_per_atom": 60, "magnetic_order": "none"}, "notes_on_the_results": {"notes": ["In 10²¹ V/m², Vzz comes out as −0.06 (asymmetry 0.00) at Sn2. That isn't given as a value, since it changes much with the k-points.", "At Pd1, a coarser mesh of k-points changes the gradient by 23%.", "By Löwdin's projections, Pd1's d orbitals hold 9.36 electrons, and dxy + dx²−y² − (dxz + dyz)/2 − dz² is +0.02, with z along the axis of Vzz; Pd2's d orbitals hold 9.36 electrons, and dxy + dx²−y² − (dxz + dyz)/2 − dz² is −0.02, with z along the axis of Vzz. These counts move charge from anions to cations, so they compare only between sites with like neighbours, and to about 0.03 electron. A positive imbalance makes Vzz more positive, but uneven p orbitals, which aren't counted, often outweigh it.", "The gradient at Pd1 and Pd2 is what is left of large parts that cancel. In our repeats of gradients over 0.3 × 10²¹ V/m² that passed our other checks, our DFT code's and VASP's sizes differed by over a quarter at 3 of 36 sites of Pd and 12 of 55 of Pt.", "At Y and Sn1, a coarser mesh of k-points may change the gradient by up to a quarter, or by 0.04 × 10²¹ V/m² where it is small.", "The remaining notes are on the crystal's structure and ground state.", "Learned potentials relaxed some other structures of this formula and put them higher, and DFT didn't calculate them, so one may still be lower."]}, "run_times": {"this_property": ["Our DFT code, r²SCAN single point with electric field gradients (10 atoms, 1,960 k-points): 29 s on 16 vCPUs (Intel Xeon).", "Our DFT code, r²SCAN single point with electric field gradients (10 atoms, 800 k-points): 45 s on 4 vCPUs (Intel Xeon).", "Our DFT code, r²SCAN single point (10 atoms, 384 k-points): 41 s on 4 vCPUs (Intel Xeon).", "Together these used 13 vCPU-minutes."]}}